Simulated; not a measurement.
{"formula": "TeSe5", "space_group": "C2", "property": "point defect", "of": {"defect": "N on Se's site", "site": ["Se", "4c", 0.1146, 0.6126, 0.3391]}, "method": {"name": "r²SCAN+rVV10 supercell at one k-point, searched from several starting structures in PBEsol, corrected for its size, and set against HSE06's band edges", "program": "VASP 6.6.1, with our DFT code for the band edges and the permittivity, and pydefect 0.10.1 for the correction", "known_error": "Twenty-four acceptors' levels were 0.26 eV from measured ones on average, and mostly too deep; formation energies were 0.5 eV off for Schottky and Frenkel pairs, nearly all in halides, and a like calculation of neutral oxygen vacancies was 0.8 eV off."}, "notes": ["Charges from +1 to −1 were calculated, in a supercell of 48 atoms whose images lie 11.4 Å apart. There, at one mean-value k-point, away from Γ, VASP relaxed eleven defect structures with PBEsol, and then, with r²SCAN+rVV10, the best at each charge that the defect held. A relaxation stops, often at its first step in the second functional, once it is predicted to gain under 4 meV more in the first or 8 meV in the second, and that gain is counted. One that runs out of steps may have up to 50 meV left. The size correction (after Kumagai and Oba) uses a static permittivity of 12.1 to 19.0 by axis. Of three sites it is on the one that is lowest at a charge of −1, by 0.03 and 0.05 eV in PBEsol. Its other charges were started only there, and on another site its levels may differ. Of the five sites that Se has, only three were calculated.", "N₂ is taken as no richer than at 1000 K and 1 bar, and all else is at 0 K.", "Only the nearest neighbours are listed, so longer bonds may be left out.", "The remaining notes are on the crystal's structure and ground state.", "Without spin–orbit coupling, a narrow gap in r²SCAN+rVV10 of a compound of Sb, Te, Hg or Tl can be too wide as well as too narrow."], "structure": {"cell": {"a": 7.542, "b": 4.278, "c": 10.382, "beta": 90.66}, "sites": [["Te", "2a", 0, 0, 0], ["Se", "2b", 0, 0.9516, 0.5], ["Se", "4c", 0.1146, 0.6126, 0.3391], ["Se", "4c", 0.1149, 0.6164, 0.824]], "relaxed_in": "r²SCAN+rVV10", "starting_structure": "a calculated one, made by putting other elements into a structure from the Materials Project or the Crystallography Open Database and relaxing it with the learned potential PET-OMat"}, "values": {"host_band_gap_eV": 1.38, "stable_charges": [0, -1], "transition_levels": [{"charges": "0/-1", "above_valence_band_eV": 0.45, "below_conduction_band_eV": 0.93}], "formation_energy_with_fermi_level_at_valence_band_top_eV": {"+1": 3.75, "0": 3.59, "-1": 4.04}, "formation_energy_with_fermi_level_in_mid_gap_eV": 3.35, "growth_for_these_energies": {"favours_the_defect": "most", "chemical_potentials_from_elements_at_0_K_eV": {"N": -1.03, "Se": 0.0}, "in_equilibrium_with": ["N₂ gas at 1000 K and 1 bar", "elemental Se"]}, "unpaired_electrons": {"0": 1, "-1": 0}, "capture_of_a_carrier": {"charge_before": 0, "captures": "electron", "zero_phonon_line_eV": 0.93, "relaxation_energy_eV": 0.36, "mean_phonon_energy_meV": 33, "huang_rhys_factor": 11.0, "classical_barrier_to_nonradiative_capture_eV": 0.22, "emission_peak_if_radiative_eV": 0.57, "emission_width_at_300_K_eV": 0.34}}, "ground_state": {"method": "r²SCAN+rVV10", "program": "our DFT code", "energy_above_hull_meV_per_atom": 1, "magnetic_order": "none"}, "notes_on_the_results": {"notes": ["Aligned by the mean electrostatic potential, HSE06's valence-band top lies 0.20 eV below r²SCAN+rVV10's, and its conduction-band bottom 0.27 eV above r²SCAN+rVV10's, whose gap is 0.90 eV with the supercell's settings. These values leave out spin–orbit coupling, which narrows the ground state's gap by 0.03 eV. Unless it is said below, a deep level stays put while those edges move, so its depth changes by that edge's shift.", "No positive state was found to be stable in the gap (though the crossing (+1/0) lies only 0.16 eV inside the valence band).", "At a charge of −1, it has 2 Se at 1.81 to 1.86 Å, where Se had 2 Se at 2.38 to 2.41 Å, and lies 0.4 Å off the site. At a charge of 0, with one unpaired electron and 58% of the atoms' spin on one N and one Se, it has 2 Se at 1.77 to 1.82 Å, where Se had 2 Se at 2.38 to 2.41 Å, and lies 0.8 Å off the site.", "At a charge of +1 it or the atoms near it can rearrange, but the best such structure that was found misses being stable by 0.16 eV where it comes nearest: it has 3 Se at 1.92 to 1.97 Å, where Se had 2 Se at 2.38 to 2.41 Å, and lies 0.6 Å off the site, and one Se atom has moved 1.0 Å towards the defect's site.", "These energies put the crystal 1 meV per atom above its competing phases of other formulas, which is within the functional's error, so it is taken as level with them, which narrows the chemical potentials' range or fixes them.", "At a charge of 0 the defect can capture an electron from the conduction-band bottom, which frees 0.93 eV. The atoms then move, by 4.2 amu^½ Å in mass-weighted distance, and give 0.36 eV to phonons, so the emission peaks at 0.57 eV. Of that relaxation, 0.02 eV is the correction for the cell's size, mostly for the ions' polarisation beyond it. The motion and its forces are only those within the cell. By the forces that set off that motion, the phonons' mean energy is 33 meV, and so the Huang–Rhys factor is 11. That makes the band 0.26 eV wide at half its height in the cold, and 0.34 eV at 300 K. The two states' parabolas cross 0.22 eV up, which is the classical barrier to capture without light. Any error in HSE06's gap passes into these energies. Stiff modes rule the phonons' mean energy, so the Huang–Rhys factor is a lower bound. In our tests in GaN, this method's emission peaks were 0.15 to 0.9 eV too low.", "The remaining notes are on the crystal's structure and ground state.", "The crystal's relaxation began in space group P1 with 6 atoms in the primitive cell, and ended within 0.03 Å of the higher symmetry of space group C2."]}, "run_times": {"this_property": ["Our DFT code, r²SCAN single point, 2 runs (6 atoms): 14 s (60 k-points) and 28 s (252 k-points) on 4 vCPUs (Intel Xeon).", "Our DFT code, r²SCAN single point with band energies, 5 runs (6 atoms): from 8 s (60 k-points, bands at 15 k-points) to 53 s (60 k-points, bands at 166 k-points) on 4 vCPUs, summing to 2.1 min.", "Our DFT code, HSE06 single point with band energies (6 atoms, 96 k-points, bands at 7 k-points): 2.3 min on 16 vCPUs (Intel Xeon).", "Our DFT code, r²SCAN DFPT Γ-point phonons, permittivity and Born charges with their ground state (6 atoms, 168 k-points, 1,014-point k-mesh for the density and further k-points of its own for the field's response): 5.0 min on 16 vCPUs (Intel Xeon).", "pydefect, finite-size charge corrections, 12 runs: 2 to 4 s each on 4 vCPUs (AMD EPYC), summing to 32 s.", "Its runs, timed or not, include those on the perfect crystal, and any on an element, but not those behind its hull of competing phases."]}}